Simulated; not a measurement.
{"material": "K(110) on Ti₂N(111) (anti-rutile structure)", "family": "metal films on conducting carbides and nitrides", "design": {"metal": "K(110)", "substrate": "Ti2N(111)"}, "interface": "K(110) on Ti₂N(111) (anti-rutile structure)", "metal_structure": "bcc", "model": "A clean film on a clean face, at 0 K. It is strained to a common cell with at least six of its atoms to a layer, and never to a smaller one or a multiple of that, even where the two lattices match, so it usually meets the face at many different sites. The work of adhesion is the work to part them, or twice the metal's surface energy if that is less. The contact angle follows from it by the Young–Dupré equation.", "method": "r²SCAN+rVV10 with PAW at 450 eV, in the DFT code. The learned potential PET-MAD searched for the face's reconstruction and the film's placing, and DFT relaxed the lowest that it found, with the ceramic's lower half held and the film's outer layers rigid. There is no dipole correction. Each material's crystal and surface energy, and an insulator's band edges, were calculated once beforehand, and aren't among this design's timed runs.", "check_against_measurements": {"summary": "The work of adhesion was compared with published wetting, mostly read at second hand (Samsonov 1980, Xiao 1996, Nicholas 1998, Frage 2002, and others). Nearly all is of liquid drops, whose works were divided by 0.78, the median ratio of the liquids' measured tensions to the calculated surface energies. Only six pairs on these crystals were scored, too few for a verdict. Changes between Ag, Cu, Co and Ni on TiN were 0.89 J/m² off, against 1.68 for predicting none. The one change of substrate was 2.7 J/m² off, against a single doubtful angle for Co on ZrN, so the least change is supported only for a change of metal. On TiN and TiC, Ag, Cu, Co and Sn came out 0.5 to 1.2 J/m² too high. Pairs that reacted in the laboratory or were disputed were left out, though some are allowed here, such as Co on TiC. The angle was not scored, and the height is unchecked. Those six are all on the rock salt structure. Two that were found later, Cu on Mo₂C and Ag on Ti₂SnC, were missed by 0.1 and 0.2 J/m². The second was calculated to wet fully, so its value is just twice silver's surface energy. The other structures are unchecked, as are films of Sb, Bi and compounds.", "properties": {"work of adhesion": {"bar": "missed, with an error in a change of 1.30 J/m² where at most 0.45 was allowed, on 4 independent changes where 8 were needed", "least_change_taken_as_resolved": "1.5 J/m²"}}}, "known_limit": "The work to part is the strained film's, while the metal's surface energy is the unstrained one. The contact angle, the cap on the work of adhesion and any interface energy therefore mix the two, and may be biased where the strain changes the film's area by over 5%, as it does in this cell. The size of that bias wasn't calculated.", "warnings": ["To fit the cell, the film is strained by over 7% in one direction, far more than a thick film would hold. The work to part is that strained film's, while the metal's surface energy, which sets the contact angle and caps the work of adhesion, is the unstrained one."], "caution": "Some of these results are doubtful; see the notes after them.", "work_of_adhesion_J_per_m2": 0.26, "work_to_part_J_per_m2": 0.77, "work_to_part_before_sides_relax_J_per_m2": 0.8, "work_to_part_by_PET_MAD_J_per_m2": 0.5, "given_back_as_sides_relax_J_per_m2": {"film": 0.02, "ceramic": 0.01}, "contact_angle_degrees": 0, "metal_surface_energy_J_per_m2": 0.13, "ceramic_surface_energy_mean_of_both_faces_J_per_m2": 2.54, "first_layer_above_highest_ceramic_atom_angstrom": 2.91, "first_layer_to_nearest_ceramic_atom": {"K–Ti": {"least_angstrom": 3.26, "mean_angstrom": 3.46, "film_atoms": 6, "film_atoms_near_the_least": 4, "near_means_within_angstrom": 0.35}, "K–N": {"least_angstrom": 2.85, "mean_angstrom": 3.45, "film_atoms": 6, "film_atoms_near_the_least": 3, "near_means_within_angstrom": 0.35}}, "in_the_top_angstrom_of_a_cell_of_the_bare_face": "2 N and 4 Ti", "area_angstrom2": 128.4, "film_principal_strains": [0.0727, 0.0038], "angle_as_laid_between_film_shortest_in_plane_bond_and_face_shortest_repeat_degrees": 34.6, "k_mesh": [3, 2, 1], "crystals": ["Ti₂N is indexed in P42/mnm, with a = 4.925 Å, c = 3.019 Å, as DFT relaxed it. It started from the Crystallography Open Database's entry 1100031, which PET-MAD relaxed first."], "structure_relaxed_by_PET_MAD": {"cell_angstrom": [[7.354, 5.557, 0.0], [-8.398, 11.114, 0.0], [0.0, 0.0, 32.403]], "elements": ["Ti", "Ti", "Ti", "Ti", "Ti", "Ti", "Ti", "Ti", "Ti", "Ti", "Ti", "Ti", "N", "N", "N", "N", "Ti", "Ti", "Ti", "Ti", "N", "N", "N", "N", "Ti", "Ti", "Ti", "Ti", "N", "N", "N", "N", "Ti", "Ti", "Ti", "Ti", "Ti", "Ti", "Ti", "Ti", "Ti", "Ti", "Ti", "Ti", "N", "N", "N", "N", "Ti", "Ti", "Ti", "Ti", "Ti", "Ti", "Ti", "Ti", "Ti", "Ti", "Ti", "Ti", "N", "N", "N", "N", "Ti", "Ti", "Ti", "Ti", "N", "N", "N", "N", "Ti", "Ti", "Ti", "Ti", "Ti", "Ti", "Ti", "Ti", "Ti", "Ti", "Ti", "Ti", "N", "N", "N", "N", "Ti", "Ti", "Ti", "Ti", "N", "N", "N", "N", "K", "K", "K", "K", "K", "K", "K", "K", "K", "K", "K", "K", "K", "K", "K", "K", "K", "K", "K", "K", "K", "K", "K", "K"], "positions_angstrom": [[-1.248, 7.767, 5.558], [0.329, 13.324, 5.558], [-5.447, 13.324, 5.558], [4.528, 7.767, 5.558], [1.674, 8.171, 5.78], [-4.102, 8.171, 5.78], [-2.525, 13.728, 5.78], [0.097, 2.614, 5.78], [-0.106, 10.481, 5.756], [-5.883, 10.481, 5.756], [4.093, 4.924, 5.756], [-1.684, 4.924, 5.756], [-2.874, 6.56, 5.5], [-1.296, 12.117, 5.5], [1.325, 1.003, 5.5], [2.902, 6.56, 5.5], [2.843, 10.905, 5.914], [-2.934, 10.905, 5.914], [7.042, 5.348, 5.914], [1.266, 5.348, 5.914], [0.001, 8.736, 6.795], [-5.776, 8.736, 6.795], [4.2, 3.179, 6.795], [-1.577, 3.179, 6.795], [-2.814, 6.606, 7.736], [-1.236, 12.163, 7.736], [1.386, 1.049, 7.736], [2.963, 6.606, 7.736], [2.872, 10.907, 7.95], [-2.904, 10.907, 7.95], [7.071, 5.35, 7.95], [1.295, 5.35, 7.95], [0.072, 7.018, 7.94], [1.65, 12.575, 7.94], [-4.126, 12.575, 7.94], [5.849, 7.018, 7.94], [-1.65, 9.274, 7.915], [-0.073, 14.831, 7.915], [2.548, 3.717, 7.915], [4.126, 9.274, 7.915], [1.222, 9.689, 8.15], [-4.554, 9.689, 8.15], [5.421, 4.132, 8.15], [-0.356, 4.132, 8.15], [-1.577, 7.538, 9.091], [0.0, 13.095, 9.091], [2.622, 1.981, 9.091], [4.199, 7.538, 9.091], [3.022, 10.905, 10.013], [-2.748, 10.909, 10.018], [7.222, 5.335, 10.012], [1.439, 5.353, 10.009], [-1.429, 5.924, 10.388], [0.143, 11.481, 10.38], [-5.632, 11.478, 10.373], [4.343, 5.919, 10.377], [-3.3, 8.043, 10.138], [-1.718, 13.605, 10.16], [0.908, 2.499, 10.155], [2.482, 8.055, 10.144], [1.316, 9.756, 10.236], [-4.456, 9.753, 10.228], [5.521, 4.191, 10.251], [-0.256, 4.197, 10.244], [-0.428, 8.631, 10.404], [-6.199, 8.623, 10.407], [3.784, 3.063, 10.415], [-2.0, 3.076, 10.407], [-3.28, 6.45, 11.373], [-1.698, 12.008, 11.39], [0.922, 0.888, 11.365], [2.496, 6.465, 11.364], [1.418, 9.69, 12.264], [-4.341, 9.696, 12.24], [-2.777, 15.247, 12.307], [-0.147, 4.125, 12.292], [-1.273, 10.412, 12.575], [-7.053, 10.403, 12.536], [2.895, 4.843, 12.497], [-2.852, 4.845, 12.555], [0.691, 6.892, 12.307], [-5.077, 6.876, 12.333], [-3.504, 12.436, 12.363], [-0.899, 1.322, 12.271], [-0.3, 8.645, 12.614], [-6.054, 8.642, 12.626], [3.886, 3.081, 12.636], [-1.88, 3.081, 12.618], [-2.044, 7.6, 12.614], [-0.443, 13.144, 12.626], [2.158, 2.009, 12.63], [3.74, 7.579, 12.644], [0.556, 11.392, 12.74], [-5.227, 11.38, 12.725], [4.731, 5.834, 12.743], [-1.026, 5.847, 12.734], [2.134, 9.772, 15.663], [6.715, 11.456, 15.564], [2.518, 14.79, 15.375], [-1.362, 17.869, 15.598], [-1.652, 12.277, 15.939], [2.507, 20.63, 15.61], [2.287, 6.396, 19.429], [5.73, 9.322, 19.483], [1.854, 12.246, 19.551], [-1.962, 15.086, 19.574], [5.779, 14.706, 19.284], [1.865, 17.688, 19.347], [2.162, 9.369, 23.154], [5.839, 12.147, 23.154], [1.814, 14.926, 23.154], [-2.21, 17.704, 23.154], [-1.862, 12.147, 23.154], [1.466, 20.482, 23.154], [2.337, 6.59, 26.903], [6.014, 9.369, 26.903], [1.988, 12.147, 26.903], [-2.036, 14.926, 26.903], [5.665, 14.926, 26.903], [1.64, 17.704, 26.903]]}, "structure_relaxed_by_DFT": {"cell_angstrom": [[7.354, 5.557, 0.0], [-8.398, 11.114, 0.0], [0.0, 0.0, 32.403]], "elements": ["Ti", "Ti", "Ti", "Ti", "Ti", "Ti", "Ti", "Ti", "Ti", "Ti", "Ti", "Ti", "N", "N", "N", "N", "Ti", "Ti", "Ti", "Ti", "N", "N", "N", "N", "Ti", "Ti", "Ti", "Ti", "N", "N", "N", "N", "Ti", "Ti", "Ti", "Ti", "Ti", "Ti", "Ti", "Ti", "Ti", "Ti", "Ti", "Ti", "N", "N", "N", "N", "Ti", "Ti", "Ti", "Ti", "Ti", "Ti", "Ti", "Ti", "Ti", "Ti", "Ti", "Ti", "N", "N", "N", "N", "Ti", "Ti", "Ti", "Ti", "N", "N", "N", "N", "Ti", "Ti", "Ti", "Ti", "Ti", "Ti", "Ti", "Ti", "Ti", "Ti", "Ti", "Ti", "N", "N", "N", "N", "Ti", "Ti", "Ti", "Ti", "N", "N", "N", "N", "K", "K", "K", "K", "K", "K", "K", "K", "K", "K", "K", "K", "K", "K", "K", "K", "K", "K", "K", "K", "K", "K", "K", "K"], "positions_angstrom": [[-1.248, 7.767, 5.558], [0.329, 13.324, 5.558], [-5.447, 13.324, 5.558], [4.528, 7.767, 5.558], [1.674, 8.171, 5.78], [-4.102, 8.171, 5.78], [-2.525, 13.728, 5.78], [0.097, 2.614, 5.78], [-0.106, 10.481, 5.756], [-5.883, 10.481, 5.756], [4.093, 4.924, 5.756], [-1.684, 4.924, 5.756], [-2.874, 6.56, 5.5], [-1.296, 12.117, 5.5], [1.325, 1.003, 5.5], [2.902, 6.56, 5.5], [2.843, 10.905, 5.914], [-2.934, 10.905, 5.914], [7.042, 5.348, 5.914], [1.266, 5.348, 5.914], [0.001, 8.736, 6.795], [-5.776, 8.736, 6.795], [4.2, 3.179, 6.795], [-1.577, 3.179, 6.795], [-2.814, 6.606, 7.736], [-1.236, 12.163, 7.736], [1.386, 1.049, 7.736], [2.963, 6.606, 7.736], [2.872, 10.907, 7.95], [-2.904, 10.907, 7.95], [7.071, 5.35, 7.95], [1.295, 5.35, 7.95], [0.072, 7.018, 7.94], [1.65, 12.575, 7.94], [-4.126, 12.575, 7.94], [5.849, 7.018, 7.94], [-1.65, 9.274, 7.915], [-0.073, 14.831, 7.915], [2.548, 3.717, 7.915], [4.126, 9.274, 7.915], [1.222, 9.689, 8.15], [-4.554, 9.689, 8.15], [5.421, 4.132, 8.15], [-0.356, 4.132, 8.15], [-1.577, 7.538, 9.091], [0.0, 13.095, 9.091], [2.622, 1.981, 9.091], [4.199, 7.538, 9.091], [2.998, 10.915, 10.013], [-2.775, 10.917, 10.016], [7.196, 5.349, 10.014], [1.413, 5.363, 10.01], [-1.472, 5.874, 10.34], [0.104, 11.431, 10.332], [-5.673, 11.427, 10.331], [4.305, 5.871, 10.33], [-3.287, 8.036, 10.152], [-1.706, 13.599, 10.164], [0.92, 2.49, 10.165], [2.492, 8.045, 10.152], [1.311, 9.737, 10.22], [-4.462, 9.734, 10.215], [5.512, 4.175, 10.236], [-0.265, 4.181, 10.232], [-0.402, 8.571, 10.396], [-6.171, 8.56, 10.402], [3.808, 3.004, 10.405], [-1.971, 3.012, 10.397], [-3.266, 6.423, 11.382], [-1.687, 11.987, 11.384], [0.933, 0.863, 11.374], [2.511, 6.438, 11.37], [1.409, 9.657, 12.248], [-4.352, 9.662, 12.23], [-2.792, 15.211, 12.284], [-0.163, 4.096, 12.275], [-1.295, 10.343, 12.523], [-7.074, 10.334, 12.521], [2.876, 4.769, 12.456], [-2.872, 4.774, 12.517], [0.707, 6.853, 12.323], [-5.062, 6.839, 12.346], [-3.488, 12.394, 12.355], [-0.88, 1.282, 12.299], [-0.316, 8.588, 12.609], [-6.068, 8.586, 12.64], [3.876, 3.024, 12.641], [-1.892, 3.022, 12.612], [-2.041, 7.511, 12.616], [-0.442, 13.058, 12.613], [2.161, 1.93, 12.625], [3.743, 7.496, 12.631], [0.538, 11.346, 12.725], [-5.243, 11.338, 12.715], [4.72, 5.782, 12.725], [-1.043, 5.794, 12.735], [2.21, 9.703, 15.651], [6.754, 11.463, 15.553], [2.462, 14.74, 15.434], [-1.368, 17.837, 15.73], [-1.694, 12.242, 15.934], [2.542, 20.673, 15.544], [2.31, 6.418, 19.421], [5.816, 9.306, 19.505], [1.892, 12.229, 19.497], [-1.942, 15.071, 19.536], [5.77, 14.692, 19.316], [1.847, 17.719, 19.382], [2.162, 9.366, 23.171], [5.838, 12.144, 23.171], [1.813, 14.923, 23.171], [-2.212, 17.701, 23.171], [-1.864, 12.144, 23.171], [1.465, 20.48, 23.171], [2.336, 6.587, 26.92], [6.012, 9.366, 26.92], [1.988, 12.144, 26.92], [-2.037, 14.923, 26.92], [5.664, 14.923, 26.92], [1.64, 17.701, 26.92]]}, "work_of_adhesion_is_capped": "The calculated work to part is larger than the metal's own work of cohesion, so the work of adhesion is the latter. The work to part is the interface's, and a margin of under about 0.1 J/m² doesn't settle which would break first.", "notes_on_the_results": {"warnings": ["The first layer's atoms have moved sideways against one another by 0.5 Å in rms, so that layer has turned or rearranged under the rest of the film, and the results are for that structure. In PET-MAD this placing takes 0.50 J/m² to part, against a median of 0.50 for all 16."]}, "run_times": ["search of a film's placings with PET-MAD (120 atoms): 108 s on 16 vCPUs (AMD EPYC).", "r²SCAN+rVV10 relaxation of a slab, 5 runs (24 to 120 atoms): 22 to 336 s each on 16 vCPUs (AMD EPYC)."]}